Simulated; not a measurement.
{"fragment": "HCO", "formula": "CHO", "covered_by": "acac*, 3 in the cell, or 1.9 a nm²", "abbreviations": {"acac": "acetylacetonate, C5H7O2"}, "face": "Ir(111)", "about": "Part of a network of reactions for the thermal atomic layer deposition of Ir on itself. The slab was cut from the crystal at rev-vdW-DF2's lattice (a = 3.859 Å), and is 11.1 Å thick, with its lowest 67% of atoms held. In rev-vdW-DF2's tests of this slab with Cl, CO and an adatom, a finer k-mesh than the energies' moved an energy of adsorption by up to 0.02 eV (1.0%), a wider cell (where the site was the same) by 0.05 eV (2.3%), and more held layers by 0.06 eV (2.9%), where the percentages are of those energies' mean size.", "method": "Plane-wave PAW DFT in our DFT code. rev-vdW-DF2 made the structures and vibrations, from starts that learned potentials proposed, and r²SCAN+rVV10, optB88-vdW and RPBE are single points on those structures. optB88-vdW is close kin to rev-vdW-DF2, so their agreement shows little. RPBE has no dispersion, so it binds large fragments too weakly, to the slab and to each other. A star marks what is adsorbed. Energies are electronic, with no zero-point energy unless they say so. PET-MAD ran with D3 dispersion. The slab is Ir150, with its lowest 100 atoms held, in a cell of 1.61 nm² by 30 Å, with a dipole correction. Its k-mesh is 2×2 shifted for structures and 3×3 shifted for energies, which are extrapolated from a Gaussian smearing of 0.2 eV. Each energy had a search for lower electronic states. rev-vdW-DF2's also tested for a magnet, and the other methods have spin only where it found one. In a bond or a structure the slab's atoms are marked (s) and the layer's (l), and z is from the slab's highest atom under the layer alone. Atoms count as bonded within 1.22 times the sum of their covalent radii plus 0.1 Å, and hollows of different stacking aren't told apart. Wavenumbers are with the slab held still, so by the reduced mass the stretch of a bond to one of its atoms is too low, by up to about half where that atom is much the lighter. The layer is held still too, so the stretch of a heavy atom's bond to one of its light atoms can be several times too low. The layer's copies are spectators, and whatever the equation names is added to them. Every structure has that same count, which stay whole on the slab but are arranged anew, and its energy is taken against the layer alone, as its own search arranged it, which needn't be the lowest way. What is added can squeeze the spectators into the rest of a small cell, which can cost more than on a wide face at this coverage. Only a metal atom that is added, bare or in a complex, may bond to spectators, and not if one of its ligands is their like. Any other bond to one counts as another species, and so as another step. Whether such a layer would form, or last at a process's temperature, isn't tested here.", "the_layer_alone_in_rev-vdW-DF2": {"copies_by_their_bonds": {"C to 1 Ir (×2); O to 1 Ir (×2)": 3}}, "known_errors": ["Against 9 binding energies of H, O and small molecules on Ru, Rh and Ir, derived from measurements, the mean absolute error was 0.33 eV (29% of the mean size) in rev-vdW-DF2, 0.49 (43%) in r²SCAN+rVV10, 0.33 (29%) in optB88-vdW and 0.29 (25%) in RPBE. In rev-vdW-DF2, all of them were too strong. RPBE's error is mostly that of NH₃ and two alkanes, which it binds too weakly or not at all. In rev-vdW-DF2, 7 differences between them of over 0.2 eV (0.61 on average) were 25% off, and 100% had the right sign. So rev-vdW-DF2 missed our pass mark (0.2 eV and 25%, with differences under 50% off and 85% right in sign). Trends between faces are barely tested. No measured case had a halogen, a precursor or a large ligand, or was on Mo or a compound.", "That check is of clean faces. Among spectators only two values were checked, water's binding among O on Ru and CO's barrier to burning among O on Rh (with 0.44 of a layer, against the measured 0.5), and the mean absolute error was 0.18 eV (20% of the mean size) in rev-vdW-DF2, 0.33 (37%) in r²SCAN+rVV10, 0.18 (21%) in optB88-vdW and 0.27 (30%) in RPBE. These are too few for a pass.", "A lower arrangement may exist. A fragment that is no step's reactant has seldom had such a start.", "Of 161 random states and tops on covered faces, a search twice as long from another seed found one lower by over 0.1 eV for 29 (18%), by 1.12 eV at most, and only a higher one for 25. It found one for 1 of the 2 that had none.", "In 14 random cases with no spin in the narrower cells, VASP's r²SCAN+rVV10 gave the saddles' heights over their two ends within 0.008 eV of this program's on average (1.0% of their mean size), and 0.04 eV at worst."], "search": "The learned potential PET-MAD relaxed 73 starts, and then 32 changes to the lowest. Some were set aside, as it broke up (4 starts); it bonded to a spectator (3 starts); a spectator broke up (2 starts). Another learned potential relaxed the lowest again. DFT relaxed 4 of the proposed structures.", "reaction": "CH4(g) + H2O(g) → HCO* + 2.5 H2(g)", "its_energy_eV": {"covered": {"rev-vdW-DF2": 1.13, "r²SCAN+rVV10": 1.21, "optB88-vdW": 1.05, "RPBE": 1.81, "range": "0.76 eV, 58% of their mean size (0.16 eV without RPBE)", "signs": "agree"}, "clean": {"rev-vdW-DF2": 1.14, "r²SCAN+rVV10": 1.19, "optB88-vdW": 1.09, "RPBE": 1.79}}, "rise_from_the_clean_face_eV": {"rev-vdW-DF2": -0.01, "r²SCAN+rVV10": 0.02, "optB88-vdW": -0.04, "RPBE": 0.02, "range": "0.06 eV, of values near zero (0.06 eV without RPBE)", "signs": "too near zero to tell"}, "in_rev-vdW-DF2": {"bonded": "C to 1 Ir; O to 1 Ir", "bonded_on_the_clean_face": "C to 1 Ir; O to 1 Ir", "bonds_to_the_slab_Å": {"C1–Ir(s)": [1.94], "O3–Ir(s)": [2.18]}, "own_bonds_Å": {"C1–H2": 1.11, "C1–O3": 1.27}, "bader_charge_e": -0.31, "bader_charges_e": {"C1": 0.66, "H2": 0.07, "O3": -1.04}, "work_function_eV": {"the_layer_alone": 4.07, "with_it": 4.04}, "wavenumbers_cm-1": "120 216 258 390 640 801 1213 1351 2880", "to_the_nearest_spectators_Å": ["O3–H(l) 2.64", "O3–O(l) 3.23", "O3–O(l) 3.32"], "structure_Å": "C1 0.00 0.00 1.87; H2 -0.32 -0.51 2.80; O3 0.66 1.08 2.02; Ir(s) -0.39 -0.68 0.09; Ir(s) 0.98 1.65 -0.06; H(l) 2.51 0.37 3.77; O(l) -0.91 3.90 1.88; O(l) 2.17 4.03 2.02"}, "notes": ["Some of the clean face's values are from a cell of another width."], "run_times": ["a search for a fragment's layers with the learned potential PET-MAD (276 atoms): 7,503 s on 16 vCPUs (AMD EPYC).", "anneals by molecular dynamics, and relaxations with a learned potential, and not DFT (192 atoms): 112 s on one shared H100.", "relaxations with a learned potential, and not DFT, 2 runs (192 to 195 atoms): 3 s each on one shared H100.", "rev-vdW-DF2 relaxation of a slab in our DFT code, 9 runs (192 to 195 atoms): 478 to 1,411 s each on 16 vCPUs (AMD EPYC, Intel Xeon).", "a run of our DFT code that needed more memory, 3 runs (192 to 195 atoms): 279 to 376 s each on 16 vCPUs (AMD EPYC, Intel Xeon).", "rev-vdW-DF2 single point on a slab in our DFT code, with a search for lower electronic states, 3 runs (192 to 195 atoms): 729 to 841 s each on 32 vCPUs (AMD EPYC, Intel Xeon).", "a search for a fragment's poses with the learned potential PET-MAD (153 atoms): 358 s on 16 vCPUs (AMD EPYC).", "a search for a fragment's poses among spectators with the learned potential PET-MAD (195 atoms): 1,052 s on 16 vCPUs (Intel Xeon).", "r²SCAN+rVV10 single point on a slab in our DFT code, with a search for lower electronic states, 2 runs (192 to 195 atoms): 957 to 1,319 s each on 16 vCPUs (AMD EPYC, Intel Xeon).", "optB88-vdW single point on a slab in our DFT code, with a search for lower electronic states, 2 runs (192 to 195 atoms): 270 to 366 s each on 16 vCPUs (AMD EPYC).", "RPBE single point on a slab in our DFT code, with a search for lower electronic states, 2 runs (192 to 195 atoms): 283 to 369 s each on 16 vCPUs (AMD EPYC, Intel Xeon).", "rev-vdW-DF2 single point on a slab in our DFT code, with a search for lower electronic states (192 atoms): 160 s on 16 vCPUs (AMD EPYC).", "rev-vdW-DF2 force constants of an adsorbate by finite differences in our DFT code (195 atoms): 1,625 s on 16 vCPUs (AMD EPYC)."]}